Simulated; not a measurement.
{"formula": "TaNi12Ga3", "space_group": "P4/mmm", "property": "electric field gradients and quadrupole couplings", "method": {"name": "r²SCAN", "program": "our DFT code", "known_error": "In our tests on 74 crystals, none a known magnet or with a U, 83 quadrupole couplings lay typically 10% from the measured ones, but small ones can be far off, and in four salts with nearly degenerate d orbitals Fe's Mössbauer splittings were mostly 1.6 to 3 times too large."}, "notes": ["The gradients are for atoms at rest. Vzz is the tensor's principal value of largest size. A coupling is the size of eQVzz/h, for the isotope's tabulated quadrupole moment Q (Stone, IAEA, INDC(NDS)-0833, 2021). A site's number counts its element's sites in the structure's order.", "Spin–orbit coupling is left out, which can move the gradients at and beside Ta. In our tests it moved some heavy elements' by next to nothing, and Bi's in Bi₂Se₃ by over half.", "The gradients are those of the magnetic state, whose order, uneven filling of the orbitals or slight distortion can give a site a gradient or an asymmetry that the structure's symmetry forbids. Where it makes a site's atoms differ, the largest is given. An NQR line leaves out the hyperfine field of that order, which would split it."], "caution": "Some of these results are doubtful; see the notes after them.", "values": {"sites": {"Ta": {"Vzz_1e21_V_per_m2": 2.87, "asymmetry": 0.0, "isotope": "181Ta", "quadrupole_coupling_size_MHz": 220, "highest_NQR_line_MHz": 47.2}, "Ni1": {"Vzz_1e21_V_per_m2": -4.22, "asymmetry": 0.0, "isotope": "61Ni", "quadrupole_coupling_size_MHz": 16.5, "highest_NQR_line_MHz": 8.27}, "Ni2": {"Vzz_1e21_V_per_m2": -0.81, "asymmetry": 0.0, "isotope": "61Ni", "quadrupole_coupling_size_MHz": 3.19, "highest_NQR_line_MHz": 1.59}, "Ni3": {"Vzz_1e21_V_per_m2": -2.78, "asymmetry": 0.0, "isotope": "61Ni", "quadrupole_coupling_size_MHz": 10.9, "highest_NQR_line_MHz": 5.45}, "Ni4": {"Vzz_1e21_V_per_m2": -3.21, "asymmetry": 0.03, "isotope": "61Ni", "quadrupole_coupling_size_MHz": 12.6, "highest_NQR_line_MHz": 6.29}, "Ni5": {"Vzz_1e21_V_per_m2": -2.12, "asymmetry": 0.01, "isotope": "61Ni", "quadrupole_coupling_size_MHz": 8.3, "highest_NQR_line_MHz": 4.15}, "Ga1": {"Vzz_1e21_V_per_m2": 0.18, "asymmetry": 0.0, "Vzz_axis": "along c", "isotope": "69Ga", "quadrupole_coupling_size_MHz": 0.762, "highest_NQR_line_MHz": 0.381}, "Ga2": {"Vzz_1e21_V_per_m2": 0.31, "asymmetry": 0.0, "Vzz_axis": "along c", "isotope": "69Ga", "quadrupole_coupling_size_MHz": 1.27, "highest_NQR_line_MHz": 0.633}}}, "structure": {"cell": {"a": 3.574, "c": 14.145}, "sites": [["Ta", "1a", 0, 0, 0], ["Ni", "1c", 0.5, 0.5, 0], ["Ni", "1d", 0.5, 0.5, 0.5], ["Ni", "2h", 0.5, 0.5, 0.2528], ["Ni", "4i", 0, 0.5, 0.1284], ["Ni", "4i", 0, 0.5, 0.3768], ["Ga", "1b", 0, 0, 0.5], ["Ga", "2g", 0, 0, 0.255]], "relaxed_in": "r²SCAN", "starting_structure": "a calculated one from the Alexandria database"}, "ground_state": {"method": "r²SCAN", "program": "our DFT code", "energy_above_hull_meV_per_atom": 1, "magnetic_order": "ferromagnetic", "kind_of_order_is_decided_in_this_method": false}, "notes_on_the_results": {"notes": ["At Ga1, a coarser mesh of k-points changes the gradient by 8%.", "By Löwdin's projections, Ga1's p orbital along the axis of Vzz holds 0.86 electrons, and the two across it 0.88 each on average; Ga2's p orbital along the axis of Vzz holds 0.89 electrons, and the two across it 0.88 each on average. These counts move charge from anions to cations, so they compare only between sites with like neighbours, and to about 0.03 electron. In our tests an imbalance of under 0.2 electron followed the gradient poorly.", "The gradient at Ni1, Ni2, Ni3, Ni4 and Ni5 is less sure than the known error says. In our repeats of gradients over 0.3 × 10²¹ V/m² that passed our other checks, our DFT code's and VASP's sizes differed by over a quarter at 17 of 48 sites of Ni and 12 of 44 of Ir, against 4% of all others.", "At Ta, Ni1, Ni2, Ni3, Ni4 and Ni5, a coarser mesh of k-points may change the gradient by up to a quarter, or by 0.04 × 10²¹ V/m² where it is small.", "The remaining notes are on the crystal's structure and ground state.", "The magnetic order is undecided, since the lowest states are too close to rank with confidence. DFT often gives a metal weak moments that the real one lacks, so this one's may not be real."]}, "run_times": {"this_property": ["Our DFT code, r²SCAN single point with electric field gradients, 2 runs (16 atoms, spin-polarised): 61 s (484 k-points) and 62 s (972 k-points) on 16 vCPUs.", "Our DFT code, r²SCAN single point (16 atoms, 1,352 k-points, spin-polarised): 73 s on 16 vCPUs (AMD EPYC).", "Together these used 52 vCPU-minutes."]}}